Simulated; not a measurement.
{"formula": "Ba4RhI2Cl", "space_group": "P2/m", "property": "Bader charges", "method": {"name": "r²SCAN+rVV10, with Bader's analysis of the density", "program": "our DFT code", "known_error": "In our tests on over 100 crystals, our DFT code's and VASP's mean charges of an element differed by 0.01 e in the median, and by about 0.3 e at most, in perchlorates, where our DFT code's match a calculation with all the electrons."}, "notes": ["A Bader charge is not an oxidation state: in a salt it's usually smaller, and in an alloy it also counts how the atoms share the space.", "Our own script averages the atoms' charges, and gives any maximum of the density on a bond between two like atoms of a non-metal or metalloid to those atoms.", "Electrons between the atoms, as in an electride, count as an atom's unless the density has a maximum there.", "The values leave out spin–orbit coupling."], "values": {"mean_charges_e": {"Ba": 1.17, "Rh": -2.0, "I": -0.88, "Cl": -0.92}, "mean_basin_volumes_Å3": {"Ba": 31.4, "Rh": 41.9, "I": 52.2, "Cl": 33.9}}, "structure": {"cell": {"a": 8.071, "b": 4.508, "c": 8.709, "beta": 105.06}, "sites": [["Ba", "2m", 0.2329, 0, 0.7937], ["Ba", "2n", 0.2224, 0.5, 0.2025], ["Rh", "1a", 0, 0, 0], ["I", "1f", 0, 0.5, 0.5], ["I", "1g", 0.5, 0, 0.5], ["Cl", "1e", 0.5, 0.5, 0]], "relaxed_in": "r²SCAN+rVV10", "starting_structure": "a calculated one from the Alexandria database"}, "ground_state": {"method": "r²SCAN+rVV10", "program": "our DFT code", "energy_above_hull_meV_per_atom": 32, "magnetic_order": "none"}, "run_times": {"this_property": ["Our DFT code, r²SCAN+rVV10 single point with Bader charges (8 atoms, 288 k-points): 9 s on 16 vCPUs (AMD EPYC)."]}}